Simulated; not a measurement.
{"formula": "Ba7Al13", "space_group": "P-3m1", "property": "surface energy and work function", "of": {"face": "(0 0 0 1)", "terminations": ["Ba, with Al at 1.71 Å beneath it as cut", "Al, with Ba at 0.16 Å beneath it as cut"]}, "method": {"name": "r²SCAN on a slab", "program": "dft", "known_error": "In our r²SCAN tests, work functions were 0.2 eV too low on average and up to 0.7 (37 faces of 16 crystals), and five elements' mean surface energies within 21% of measurement; compounds' are untested."}, "notes": ["The surface stress is rough: in our test on one face of a metal, it went from 0.8 to 1.9 N/m with the mesh and the thickness.", "The cut breaks 25.3 Ba–Al (3.58 to 4.10 Å) and 9.5 Ba–Ba (3.96 Å) bonds per nm², for the two new faces together.", "The slab's two sides differ, so its energy and stress are their means, and any pair of numbers is in the order of the terminations.", "The slab is bare and stoichiometric. A learned potential (PET-OMat) chose its cut and starting positions, from which r²SCAN relaxed it, with its middle held. A reconstruction may have been missed, and no other thickness was tried."], "values": {"mean_surface_energy_J_per_m2": 0.55, "work_function_eV": [2.0, 2.92], "mean_tensile_surface_stress_averaged_over_directions_N_per_m": 0.6, "outer_atoms_move_out_from_slab_middle_A": [{"Ba": -0.56}, {"Al": -0.02}]}, "structure": {"cell": {"a": 6.039, "c": 17.274}, "sites": [["Ba", "1a", 0, 0, 0], ["Ba", "2c", 0, 0, 0.3929], ["Ba", "2d", "1/3", "2/3", 0.1084], ["Ba", "2d", "1/3", "2/3", 0.322], ["Al", "2d", "1/3", "2/3", 0.6538], ["Al", "2d", "1/3", "2/3", 0.9009], ["Al", "3f", 0.5, 0, 0.5], ["Al", "6i", 0.1616, 0.8384, 0.784]], "relaxed_in": "r²SCAN", "starting_structure": "a calculated one from the Materials Project", "slab": {"atoms": 20, "thickness_A": 17.3, "surface_cell": {"a": 6.04, "b": 6.04, "gamma": 120.0}}}, "ground_state": {"method": "r²SCAN", "program": "dft", "energy_above_hull_meV_per_atom": 30, "magnetic_order": "none"}, "notes_on_the_results": {"notes": ["Another cut of this face gives 0.47 J/m²."]}, "run_times": {"this_property": ["The learned potential PET-OMat, first guess at the structure, which DFT may not use (20 atoms): 20 s on 4 vCPUs (AMD EPYC).", "The learned potential PET-OMat, screening and relaxations of candidate slabs, 3 runs (at most 112 atoms): from 46 s (1 face) to 5.5 min (13 faces) on 16 vCPUs (AMD EPYC), summing to 8.7 min.", "r²SCAN relaxation in a fixed cell, 7 runs (cell with vacuum): from 24 s (20 atoms, 36 k-points, 4 steps) to 94 s (60 atoms, 12 k-points, 7 steps) on 16 vCPUs (AMD EPYC), summing to 8.1 min.", "r²SCAN single point, 11 runs: from 14 s (20 atoms, 324 k-points) to 2.6 min (60 atoms, 27 k-points, cell with vacuum) on 16 vCPUs (AMD EPYC), summing to 12 min.", "Together these used 7.7 vCPU-hours.", "These runs were for 7 cuts of its faces together."]}}